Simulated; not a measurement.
{"material": "amorphous SiO₂/largely crystalline HfO₂ with an oxide layer of 50% Al and 50% Lu", "family": "dipole layers between amorphous silica and largely crystalline hafnia", "design": {"dopant": "Al", "codopant": "Lu", "share": 50}, "added_cations_1e14_per_cm2": {"Al": 3.63, "Lu": 3.63}, "method": "Learned potentials made this structure. NEP89 quenched the two films, and PET-MAD relaxed them, and then, with every mass set to 25 u, melted the middle of the stack at 5000 K, held it at 3200 K for 4.5 ps, cooled it to 1400 K in 9 ps and then to 100 K, and relaxed it. r²SCAN at 500 eV (PAW, Γ point, dipole correction) then relaxed it for up to 12 steps, towards 0.12 eV/Å. Atoms tagged 0 stayed where the potentials put them, and those tagged 2 moved as one body. The undoped stacks' and crystalline oxides' values were calculated beforehand in the DFT code, with the same PAW files. A threshold shift is the vacuum step of a blank, which is the same stack with a layer of HfO₂, less this stack's.", "check_against_measurements": "This method missed its check: for six elements, differences between mean shifts were 0.32 V off, where 0.25 was allowed and predicting no change gives 0.44. That supports a large change's direction, and not its size. The other quantities are unchecked. Measured with Al alone, in other stacks: +40 mV for each 10¹⁴/cm² (Suarez-Segovia et al., IEEE Electron Device Letters), and +0.12 V for 0.56 nm of its oxide (Zheng et al., IEEE Transactions on Electron Devices, 2022). No measured shift was compared for Lu.", "limits": "There is no silicon channel, gate metal or fixed charge, and the layer was put at the interface by hand. The potentials have no explicit long-range electrostatics. PET-MAD's energies favour large dipoles more than r²SCAN's do, so it probably exaggerates differences between layers. The slab's free faces can set its gap. The melt's height is fixed by an assumed volume for each oxide, which the added thickness mostly repeats.", "note": "This is one small glass. Its step scatters from glass to glass by 0.6 to 1.2 V, depending on the layer, so only the mean of many is a prediction. A state's shares are as the DFT code divides it among the atoms, and another division would give other shares.", "zero_of_the_shifts": "The blank only adds HfO₂ to HfO₂, which should shift nothing, yet its vacuum step lies 0.26 ± 0.05 V from that of the stack with no layer, for an unknown cause. So the zero of these shifts is unsure by about that much, and those from the blank were mostly more negative than the measured ones. This layer's mean shift is negative from the blank and positive from the stack with no layer, so the calculation doesn't show which way it moves a threshold.", "threshold_shift_of_all_cells_V": {"mean": -0.135, "standard_error": 0.084, "cells": 128, "mean_from_the_stack_with_no_layer": 0.13}, "r2SCAN": {"vacuum_step_hafnia_less_silica_eV": -2.699, "slab_gap_eV": 3.01, "highest_filled_state_shares": {"Si": 0.04, "O": 0.9, "Hf": 0.0, "Lu": 0.06, "Al": 0.0}, "lowest_empty_state_shares": {"Si": 0.0, "O": 0.4, "Hf": 0.6, "Lu": 0.0, "Al": 0.0}, "threshold_shift_V": 0.834, "largest_force_left_eV_per_angstrom": 0.059, "dopants": {"Al": {"effective_coordination_number": 4.11, "oxygen_bond_angstrom": 1.785, "share_of_its_oxygens_on_Si": 0.53, "share_of_its_oxygens_on_Hf": 0.4}, "Lu": {"effective_coordination_number": 5.36, "oxygen_bond_angstrom": 2.198, "share_of_its_oxygens_on_Si": 0.55, "share_of_its_oxygens_on_Hf": 0.55}}, "Si_O_Si_bridges": 39, "oxygens_on_one_Si": 18, "O_O_bonds": 0}, "structure_from_the_learned_potentials": {"cell_angstrom": [10.5, 10.5, 29.0], "elements": "Si O O O O Si O Si O O O O O O O O Si O O O O Si Si O Si Si Si Si O O O O O O O O O Si O O O Si Si O O O Si O Si Si Si Si O O Si O O O O O O O Si Si O O Si Si O Si O O O O O O O Hf O O O O O O Hf Hf Hf Hf Hf Hf Hf O O Hf Hf Hf Hf Hf Hf Hf Hf Hf Hf O O O O O Hf O O O Hf O O Hf O O O O O O O O O O O O O Hf O O Hf O O O O O Hf O O O O O Lu O O O Al Al O O O Al O O Al O Lu O O Lu Lu O", "tags": "00000110011001011111111110001000100000011011111001110100100101001111111022111212111212111222212111111221221221112122111222122212221122221112211211111111111111111111", "positions_angstrom": [[9.438, 1.567, 7.457], [3.667, 6.087, 7.616], [10.252, 8.343, 5.836], [7.912, 2.169, 7.609], [0.241, 3.894, 8.738], [1.38, 7.918, 13.877], [8.418, 2.326, 15.899], [0.986, 3.529, 7.364], [6.335, 0.138, 7.371], [7.588, 7.817, 10.179], [4.868, 0.338, 10.968], [3.45, 8.221, 9.139], [4.907, 9.695, 5.479], [3.625, 2.713, 10.698], [9.073, 8.654, 8.335], [3.491, 7.458, 11.697], [4.808, 6.679, 11.348], [5.202, 5.281, 12.061], [5.176, 6.514, 9.746], [4.927, 0.022, 14.105], [2.602, 8.97, 13.761], [7.453, 7.83, 11.79], [5.661, 4.006, 12.978], [4.683, 6.32, 15.934], [10.016, 4.876, 9.796], [6.342, 1.71, 7.726], [2.511, 9.424, 8.549], [1.383, 8.343, 6.04], [1.162, 7.678, 15.474], [2.467, 2.821, 7.487], [5.47, 8.047, 7.42], [5.261, 2.635, 6.91], [5.853, 7.879, 12.058], [9.355, 0.16, 6.676], [1.267, 4.969, 6.69], [10.402, 2.577, 6.601], [9.43, 6.233, 9.076], [3.481, 10.419, 5.891], [10.253, 1.352, 8.851], [1.753, 10.291, 9.685], [1.37, 6.42, 13.237], [2.72, 5.62, 6.37], [2.407, 2.508, 11.766], [0.632, 5.347, 10.895], [5.897, 2.025, 9.292], [0.102, 8.794, 13.3], [0.861, 5.068, 12.48], [7.583, 8.795, 6.091], [6.082, 9.27, 6.556], [5.065, 1.901, 10.71], [5.286, 7.515, 16.757], [9.078, 7.688, 9.58], [2.229, 6.995, 5.606], [10.182, 0.144, 11.319], [9.071, 9.065, 6.747], [2.196, 9.582, 5.321], [1.978, 3.87, 12.611], [1.453, 8.596, 7.646], [3.56, 4.339, 5.703], [10.105, 8.148, 10.755], [3.37, 10.364, 7.531], [9.11, 6.48, 15.984], [4.518, 7.212, 8.428], [3.714, 2.834, 6.39], [5.928, 1.568, 16.363], [8.761, 4.225, 10.569], [9.816, 9.211, 11.954], [7.204, 2.433, 16.968], [1.126, 2.172, 10.828], [0.569, 0.841, 10.143], [5.751, 2.686, 12.018], [3.457, 1.497, 5.46], [0.314, 9.749, 21.653], [3.818, 1.975, 21.861], [3.034, 2.385, 15.699], [1.508, 0.154, 19.195], [7.459, 9.195, 18.402], [7.317, 0.503, 23.241], [7.446, 1.914, 18.495], [7.313, 9.749, 21.654], [2.718, 1.274, 12.754], [5.802, 5.674, 19.504], [1.838, 3.102, 20.082], [5.565, 6.91, 23.672], [7.238, 4.104, 19.369], [3.816, 0.501, 23.24], [0.278, 1.801, 19.497], [7.242, 7.296, 19.401], [1.229, 3.09, 16.258], [2.065, 8.34, 22.137], [9.066, 3.093, 22.157], [9.064, 4.467, 23.626], [2.066, 1.653, 23.677], [9.668, 0.67, 16.114], [5.565, 8.34, 22.137], [0.174, 9.053, 19.168], [0.582, 6.112, 16.491], [7.27, 0.167, 19.643], [3.883, 7.023, 19.613], [3.757, 3.692, 19.345], [3.556, 10.266, 18.776], [7.314, 5.76, 23.251], [3.814, 5.76, 23.251], [9.058, 8.203, 20.089], [9.064, 6.909, 23.672], [5.564, 9.714, 23.604], [10.453, 4.321, 15.489], [2.063, 4.467, 23.626], [5.566, 3.092, 22.158], [5.574, 8.164, 20.131], [7.212, 4.049, 17.234], [3.448, 1.838, 18.576], [0.315, 5.759, 23.25], [2.743, 5.473, 19.286], [3.813, 4.5, 21.672], [0.316, 0.503, 23.24], [9.992, 9.487, 17.26], [5.329, 0.245, 19.465], [9.265, 3.291, 20.004], [0.314, 4.501, 21.67], [5.565, 4.468, 23.625], [7.316, 4.502, 21.671], [0.365, 6.978, 18.427], [0.315, 1.978, 21.861], [9.068, 9.712, 23.605], [2.064, 6.909, 23.67], [5.579, 3.143, 20.071], [3.815, 7.223, 21.855], [0.314, 7.223, 21.853], [9.065, 8.339, 22.137], [3.761, 0.111, 16.834], [9.412, 0.346, 19.672], [2.067, 3.092, 22.157], [9.066, 1.652, 23.679], [7.315, 7.223, 21.854], [7.317, 1.978, 21.863], [0.089, 1.864, 17.527], [0.527, 4.348, 17.968], [0.108, 5.24, 19.583], [5.568, 1.652, 23.679], [2.066, 9.714, 23.605], [2.311, 8.331, 19.898], [4.198, 8.066, 17.898], [3.81, 9.748, 21.652], [8.447, 4.59, 15.198], [4.433, 3.763, 17.375], [9.898, 4.638, 13.095], [2.296, 4.919, 16.097], [4.194, 1.941, 16.943], [4.05, 4.692, 15.813], [8.225, 9.151, 12.361], [8.089, 6.512, 12.395], [0.69, 1.286, 15.097], [6.102, 10.426, 15.35], [8.584, 5.682, 19.401], [7.277, 4.201, 13.372], [8.435, 4.83, 12.146], [4.869, 4.007, 14.384], [2.814, 0.458, 14.649], [7.932, 10.266, 15.443], [6.711, 6.993, 17.46], [4.226, 9.44, 12.312], [8.147, 8.357, 16.466], [5.947, 8.738, 15.917]]}, "structure_after_r2SCAN": {"cell_angstrom": [10.5, 10.5, 29.0], "elements": "Si O O O O Si O Si O O O O O O O O Si O O O O Si Si O Si Si Si Si O O O O O O O O O Si O O O Si Si O O O Si O Si Si Si Si O O Si O O O O O O O Si Si O O Si Si O Si O O O O O O O Hf O O O O O O Hf Hf Hf Hf Hf Hf Hf O O Hf Hf Hf Hf Hf Hf Hf Hf Hf Hf O O O O O Hf O O O Hf O O Hf O O O O O O O O O O O O O Hf O O Hf O O O O O Hf O O O O O Lu O O O Al Al O O O Al O O Al O Lu O O Lu Lu O", "tags": "00000110011001011111111110001000100000011011111001110100100101001111111022111212111212111222212111111221221221112122111222122212221122221112211211111111111111111111", "positions_angstrom": [[9.438, 1.567, 7.457], [3.667, 6.087, 7.616], [10.252, 8.343, 5.836], [7.912, 2.169, 7.609], [0.241, 3.894, 8.738], [1.432, 7.807, 13.803], [8.76, 2.001, 15.662], [0.986, 3.529, 7.364], [6.335, 0.138, 7.371], [7.624, 7.766, 10.201], [4.832, 0.176, 10.797], [3.45, 8.221, 9.139], [4.907, 9.695, 5.479], [3.694, 2.639, 10.658], [9.073, 8.654, 8.335], [3.55, 7.113, 11.658], [4.909, 6.434, 11.282], [5.406, 5.032, 11.914], [5.242, 6.456, 9.675], [5.141, -0.325, 13.881], [2.641, 8.836, 13.549], [7.503, 7.717, 11.805], [5.805, 3.754, 12.862], [4.939, 6.011, 15.742], [10.007, 4.87, 9.762], [6.342, 1.71, 7.726], [2.511, 9.424, 8.549], [1.383, 8.343, 6.04], [1.389, 7.532, 15.41], [2.467, 2.821, 7.487], [5.47, 8.047, 7.42], [5.261, 2.635, 6.91], [5.9, 7.662, 12.036], [9.355, 0.16, 6.676], [1.267, 4.969, 6.69], [10.402, 2.577, 6.601], [9.43, 6.233, 9.076], [3.481, 10.419, 5.891], [10.253, 1.352, 8.851], [1.739, 10.257, 9.7], [1.342, 6.299, 13.215], [2.72, 5.62, 6.37], [2.479, 2.435, 11.721], [0.629, 5.307, 10.867], [5.93, 1.978, 9.281], [0.11, 8.708, 13.333], [0.905, 4.952, 12.414], [7.583, 8.795, 6.091], [6.082, 9.27, 6.556], [5.085, 1.747, 10.648], [5.593, 7.184, 16.554], [9.104, 7.687, 9.572], [2.229, 6.995, 5.606], [10.173, 0.108, 11.338], [9.071, 9.065, 6.747], [2.196, 9.582, 5.321], [2.059, 3.808, 12.552], [1.453, 8.596, 7.646], [3.56, 4.339, 5.703], [10.133, 8.121, 10.762], [3.37, 10.364, 7.531], [9.41, 6.149, 15.848], [4.518, 7.212, 8.428], [3.714, 2.834, 6.39], [6.228, 1.254, 16.122], [8.748, 4.193, 10.5], [9.828, 9.164, 11.969], [7.546, 2.037, 16.736], [1.157, 2.118, 10.839], [0.556, 0.813, 10.143], [5.86, 2.416, 11.954], [3.457, 1.497, 5.46], [0.716, 9.255, 21.45], [4.22, 1.481, 21.658], [3.3, 2.09, 15.632], [1.887, -0.273, 18.952], [7.845, 8.739, 18.239], [7.719, 0.008, 23.039], [7.851, 1.41, 18.209], [7.715, 9.254, 21.452], [2.85, 1.216, 12.694], [6.203, 5.195, 19.305], [2.231, 2.641, 19.877], [5.967, 6.415, 23.47], [7.65, 3.643, 19.183], [4.218, 0.007, 23.038], [0.652, 1.366, 19.292], [7.623, 6.815, 19.174], [1.483, 2.784, 16.088], [2.467, 7.846, 21.935], [9.468, 2.599, 21.954], [9.466, 3.973, 23.424], [2.468, 1.158, 23.474], [9.976, 0.316, 15.906], [5.968, 7.845, 21.934], [0.515, 8.652, 18.951], [0.896, 5.833, 16.279], [7.661, -0.268, 19.441], [4.224, 6.628, 19.413], [4.167, 3.294, 19.191], [3.949, 9.868, 18.533], [7.716, 5.265, 23.049], [4.217, 5.266, 23.048], [9.45, 7.732, 19.89], [9.466, 6.414, 23.47], [5.966, 9.22, 23.402], [10.771, 4.042, 15.291], [2.465, 3.973, 23.423], [5.968, 2.597, 21.955], [5.962, 7.662, 19.934], [7.523, 3.633, 17.078], [3.921, 1.434, 18.446], [0.717, 5.264, 23.048], [3.061, 5.062, 19.197], [4.215, 4.005, 21.469], [0.718, 0.008, 23.038], [10.277, 9.136, 17.074], [5.722, -0.245, 19.28], [9.624, 2.795, 19.829], [0.716, 4.006, 21.468], [5.967, 3.973, 23.423], [7.718, 4.007, 21.468], [0.756, 6.591, 18.238], [0.718, 1.483, 21.659], [9.47, 9.218, 23.403], [2.466, 6.414, 23.468], [5.999, 2.66, 19.874], [4.217, 6.729, 21.653], [0.716, 6.728, 21.651], [9.468, 7.844, 21.935], [4.119, -0.215, 16.611], [9.799, -0.098, 19.526], [2.469, 2.597, 21.954], [9.468, 1.157, 23.476], [7.717, 6.728, 21.652], [7.719, 1.483, 21.66], [0.387, 1.478, 17.342], [0.848, 3.948, 17.789], [0.551, 4.856, 19.394], [5.97, 1.158, 23.477], [2.468, 9.22, 23.403], [2.675, 7.877, 19.74], [4.529, 7.734, 17.717], [4.212, 9.254, 21.45], [8.753, 4.271, 15.01], [4.735, 3.453, 17.224], [9.943, 4.476, 13.019], [2.571, 4.646, 15.968], [4.532, 1.621, 16.778], [4.296, 4.389, 15.684], [8.238, 9.06, 12.38], [8.18, 6.427, 12.436], [0.964, 1.007, 14.911], [6.352, 10.089, 15.104], [8.989, 5.225, 19.206], [7.396, 3.992, 13.284], [8.472, 4.751, 12.086], [4.989, 3.704, 14.234], [3.089, 0.251, 14.488], [8.182, 9.965, 15.283], [7.001, 6.621, 17.239], [4.255, 9.174, 12.079], [8.438, 8.026, 16.245], [6.239, 8.411, 15.715]]}, "run_times": ["melt and quench of 2 cells with the learned potential PET-MAD, 64 runs (164 atoms): 1,995 to 9,779 s each on 4 vCPUs (AMD EPYC, Intel Xeon).", "r²SCAN relaxation, 128 runs (164 atoms): 112 to 1,323 s each on 16 vCPUs (AMD EPYC, Intel Xeon).", "HSE06 single point, 4 runs (164 atoms): 465 to 847 s each on 16 vCPUs (AMD EPYC, Intel Xeon)."]}